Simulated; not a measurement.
{"formula": "Rb2GeF6", "space_group": "Fm-3m", "property": "orbital make-up of the electronic states", "method": {"name": "r²SCAN, with Löwdin's projections of the states", "program": "our DFT code", "known_error": "In our tests on 61 crystals, our DFT code and VASP agreed within 0.05 eV on a centre and 1 point on a share nine times in ten, but another choice of orbitals often changes a share by 10 to 60% of itself, and typically moves a centre by 0.1 eV, or by 0.3 for an early metal's d and 0.7 for a metal's p."}, "notes": ["Our DFT code projects the states on free atoms' orbitals, made orthogonal by Löwdin's method, and our own script averages over energy, so counts and shares are approximate.", "A shell's centre is the mean energy of the middle 80% of its filled states, over all its element's atoms, and its marks are the means around their 10% and 90% points. Its count includes its share of the bonds, so a formally empty shell has one too.", "What a shell has below the lowest energy that is counted, as in the 2s bands of N, O and F, is left out, so its count can be short.", "Energies are from the valence-band top, and states are counted down to −12 eV, or −17 for Rb 4p and Ge 4s. A shell may have gaps between its marks, so its centre is a mean and needn't be a level. Weight in a distant band can pull a mark far out, and the centre too.", "The shares of the highest filled and the lowest empty state are means over any states that are degenerate with them. Those within 0.3 eV can differ, since a flatter band nearby can outweigh that state.", "These states are calculated without spin–orbit coupling, which would split Rb 4p.", "The remaining notes are on the crystal's structure and ground state.", "The gap of a halide in r²SCAN is typically 25 to 35% too narrow, by our tests."], "caution": "Some of these results are doubtful; see the notes after them.", "values": {"filled_shells": {"Rb 4p": {"electrons_per_atom": 6.0, "centre_eV": -6.25, "lower_mark_eV": -6.4, "upper_mark_eV": -6.0}, "Ge 4s": {"electrons_per_atom": 0.5, "centre_eV": -5.91, "lower_mark_eV": -6.1, "upper_mark_eV": -5.9}, "Ge 4p": {"electrons_per_atom": 0.7, "centre_eV": -3.19, "lower_mark_eV": -4.0, "upper_mark_eV": -3.0}, "F 2p": {"electrons_per_atom": 5.6, "centre_eV": -1.18, "lower_mark_eV": -3.6, "upper_mark_eV": -0.1}}, "shares_within_0.3_eV_of_the_valence_band_top_percent": {"F 2p": 99, "the rest": 1}, "shares_within_0.3_eV_of_the_conduction_band_bottom_percent": {"Ge 4s": 20, "F 2p": 15, "the rest": 65}, "shares_of_the_highest_filled_state_percent": {"F 2p": 100}, "shares_of_the_lowest_empty_state_percent": {"Ge 4s": 18, "F 2p": 13, "the rest": 69}}, "structure": {"cell": {"a": 8.508}, "sites": [["Rb", "8c", 0.25, 0.25, 0.25], ["Ge", "4a", 0, 0, 0], ["F", "24e", 0.2122, 0, 0]], "relaxed_in": "r²SCAN", "starting_structure": "a calculated one from the Materials Project"}, "ground_state": {"method": "r²SCAN", "program": "our DFT code", "energy_above_hull_meV_per_atom": 0, "magnetic_order": "none"}, "notes_on_the_results": {"notes": ["The highest energy at which Rb 4p holds most of the states is −6.05 eV, with no empty range between that and the next filled states.", "The rest of the states lies in shells that aren't named, such as most elements' outer s, or in no orbital, as between the atoms. At the conduction-band bottom it is so large that the named shells are a poor description. Most metals' empty p shells aren't projected on, so their neighbours' counts and shares take in part of that weight."]}, "run_times": {"this_property": ["Our DFT code, r²SCAN single point with density of states (9 atoms, 5×5×5 k-mesh, 11×11×11 k-mesh for the density of states): 10 s on 4 vCPUs (AMD EPYC)."]}}